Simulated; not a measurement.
{"formula": "Cu2Sn2Cl7", "space_group": "C2/m", "property": "refractive index and optical absorption", "method": {"name": "r²SCAN+rVV10 by independent particles, moved to HSE06's gap, without excitons, local fields, phonons or spin–orbit coupling", "program": "dft", "known_error": "We have no test on magnets, and in our tests on 54 other crystals with direct gaps over 1.2 eV, it missed the refractive index measured below the gap by 3% on average."}, "notes": ["The onsets share the error of HSE06's gap. In our tests on 44 magnetic insulators of 3d metals, HSE06 missed the measured gap, mostly an edge of absorption, by 0.7 eV on average, and was usually too wide.", "The remaining notes are on the crystal's structure and ground state.", "r²SCAN binds monovalent Cu in halides too weakly against divalent Cu and the metal, by 0.3 to 0.5 eV for each Cu atom in our tests against measurement. So it makes the real CuCl, CuBr and CuI unstable, and halides with less Cu too stable.", "Without a U, the gap in r²SCAN+rVV10 of a compound with moments on an open d shell can be several times too narrow.", "r²SCAN+rVV10 can choose the wrong magnetic order, or give one to a crystal that really has none."], "caution": "Some of these results are doubtful; see the notes after them.", "structure": {"cell": {"a": 8.874, "b": 10.186, "c": 6.405, "beta": 98.68}, "sites": [["Cu", "4i", 0.2433, 0, 0.4462], ["Sn", "4g", 0, 0.2833, 0], ["Cl", "2c", 0, 0, 0.5], ["Cl", "4i", 0.3685, 0, 0.7927], ["Cl", "8j", 0.2124, 0.3154, 0.7302]], "relaxed_in": "r²SCAN+rVV10", "starting_structure": "a calculated one from the Alexandria database"}, "values": {"refractive_index_at_long_wavelengths": 2.5, "electronic_permittivity": 6.52, "refractive_index_at_589_nm": 1.31, "refractive_index_at_589_nm_by_polarisation": {"at 19° from a": 0.13, "at 28° from c": 1.86, "along b": 1.94}, "birefringence_at_long_wavelengths": 1.132, "birefringence_at_589_nm": 1.814, "abbe_number": null, "onset_of_direct_absorption_at_1_per_μm_eV": 1.22, "onset_above_band_gap_eV": 0.17, "onset_of_direct_absorption_at_10_per_μm_eV": 1.38, "direct_absorption_at_589_nm_per_μm": null, "efficiency_of_an_ideal_solar_cell_0.5_μm_thick_by_direct_absorption_percent": 27.5}, "ground_state": {"method": "r²SCAN+rVV10", "program": "dft", "energy_above_hull_meV_per_atom": 76, "magnetic_order": "antiferromagnetic"}, "notes_on_the_results": {"notes": ["Every transition is moved up by 0.85 eV, which makes the least direct gap 1.09 eV, as in HSE06. The band gap in HSE06 is 1.05 eV, and without phonons nothing is absorbed between the two.", "The transition across r²SCAN+rVV10's least direct gap is forbidden or nearly so: its Kane energy 2|p|²/m is under 0.01 eV. No transition at that point up to 3.0 eV higher has a mean Kane energy of 1 eV.", "Some polarisation reaches 1 per μm at 1.15 eV, and at 1.39 eV all of them do, a spread of 0.24 eV. The first polarisation lies at 31° from a and the last at 42° from c, 88° apart.", "Up to 8 eV, the mean ε₂, smoothed by 0.1 eV, has peaks of 12 at 1.5 eV, 5.3 at 5.8 eV and 4.0 at 7.4 eV.", "Light of 589 nm lies above the direct gap, so the index there is the real part of a complex one, which we haven't tested and which can change fast with the wavelength. The mean index doesn't rise from 656 nm to 486, where it is 1.56 and 1.52, so it has no Abbe number.", "The mean indices, the absorption, its onsets and the efficiency are from n and k averaged over the three principal polarisations, whose permittivities are the eigenvalues of the complex tensor. The electronic permittivity is the mean of those eigenvalues in the static limit, and so needn't be the mean index squared. At 589 nm the three polarisations have indices of 0.13, 1.86 and 1.94, and coefficients 4πk/λ of 44, 6.5 and 0.53 per μm. The onsets that are given for single polarisations are for linear ones, which needn't be these. Where the polarisations differ much, a real film or powder can be far from their mean, depending on its grains' size and orientation. For the first polarisation, ε₁ is negative, and a flat face would reflect 91% of the light, so the coefficient says how fast light dies away inside the crystal, and not how much of a beam is absorbed. No mean absorption is given at that wavelength, since at least one polarisation both absorbs and has a negative ε₁, with a reflectance of over 90%, so its coefficient is no fair measure of its absorption. Strong transitions at lower photon energies push at least one polarisation's ε₁ near or below zero there. Local fields and those transitions' lifetimes would move and weaken that resonance, so the values at this wavelength are only rough.", "Sunlight (AM1.5G) offers 45.9 mA/cm² above the band gap of 1.05 eV, of which a film 500 nm thick on a mirror, with no reflection at its front, absorbs 39.8. With only the radiative loss of a perfect absorber with that gap, a film's efficiency would be 27.5%. That is as uncertain as the absorption near the edge.", "The shift exceeds the gap that it corrects, so the strength of the absorption near the edge is uncertain. Where that absorption is strong, the index is uncertain too, even at long wavelengths. In a magnet one shift for all transitions is crude, and those within an ion's own shell, which colour many such crystals, are missing.", "The remaining notes are on the crystal's structure and ground state.", "The crystal's relaxation moved far from the starting structure."]}, "run_times": {"this_property": ["HSE06 single point with band energies (22 atoms, 16 k-points, bands at 3 k-points, spin-polarised): 1.9 min on 16 vCPUs (Intel Xeon).", "r²SCAN+rVV10 single point with independent-particle optics (22 atoms, 180 k-points, 218 bands, k·p interpolation between the k-points, spin-polarised): 6.7 min on 16 vCPUs (Intel Xeon).", "r²SCAN+rVV10 single point with independent-particle optics (22 atoms, 180 k-points, 1 k-point for the optics, 28 empty bands, spin-polarised): 2.5 min on 16 vCPUs (Intel Xeon).", "Together these used 2.9 vCPU-hours."]}}